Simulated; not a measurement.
{"formula": "K2MgSiTe4", "space_group": "I-42m", "property": "electric field gradients and quadrupole couplings", "method": {"name": "r²SCAN+rVV10", "program": "dft", "known_error": "In our tests on 74 crystals, 83 quadrupole couplings of various elements lay typically 10% from the measured ones, and within 25% four times in five, though small ones can be far off."}, "notes": ["The gradients are for atoms at rest. Vzz is the tensor's principal value of largest size. A coupling is the size of eQVzz/h, for the isotope's tabulated quadrupole moment Q (Stone, IAEA, INDC(NDS)-0833, 2021).", "Spin–orbit coupling is left out, which can move the gradients at and beside Te. In our tests it moved some heavy elements' by next to nothing, and Bi's in Bi₂Se₃ by over half.", "The remaining notes are on the crystal's structure and ground state.", "The gap in r²SCAN+rVV10 is typically 20 to 30% too narrow, by our tests.", "With spin–orbit coupling a gap in r²SCAN+rVV10 is usually too narrow, so it needn't be nearer the real one than the gap without."], "structure": {"cell": {"a": 8.534, "c": 7.084}, "sites": [["K", "4c", 0, 0.5, 0], ["Mg", "2a", 0, 0, 0], ["Si", "2b", 0, 0, 0.5], ["Te", "8i", 0.1661, 0.1661, 0.2793]], "relaxed_in": "r²SCAN+rVV10", "starting_structure": "a calculated one from the Alexandria database"}, "values": {"sites": {"K": {"Vzz_1e21_V_per_m2": 1.88, "asymmetry": 0.53, "isotope": "39K", "quadrupole_coupling_size_MHz": 2.75, "highest_NQR_line_MHz": 1.44}, "Mg": {"Vzz_1e21_V_per_m2": -0.72, "asymmetry": 0.0, "Vzz_axis": "along c", "isotope": "25Mg", "quadrupole_coupling_size_MHz": 3.46, "highest_NQR_line_MHz": 1.04}, "Si": {"Vzz_1e21_V_per_m2": -0.136, "asymmetry": 0.0}, "Te": {"Vzz_1e21_V_per_m2": 47.7, "asymmetry": 0.28}}}, "ground_state": {"method": "r²SCAN+rVV10", "program": "dft", "energy_above_hull_meV_per_atom": 0, "magnetic_order": "none"}, "run_times": {"this_property": ["r²SCAN+rVV10 single point with electric field gradients (8 atoms, 144 k-points): 27 s on 4 vCPUs (Intel Xeon)."]}}